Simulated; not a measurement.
{"material": "amorphous Al₅₀Zr₃₅Ba₁₅ oxide", "family": "optical oxide films and glasses", "design": {"base": "Al", "second": "Zr", "second_percent": 35, "third": "Ba", "third_percent": 15, "fourth": null, "fourth_percent": 0}, "nominal_atomic_percent": {"Al": 19.23, "Ba": 5.77, "O": 61.54, "Zr": 13.46}, "method": "One cell of this glass, which learned potentials quenched from the melt and DFT then relaxed. One cell's values scatter about the glass's. Springs kept the hot anions from pairing. So fast a quench leaves more disorder than a real glass has, and the composition may really crystallise or unmix. VASP then calculated the cells in r²SCAN+rVV10 at one k-point, without spin. A cell counts as relaxed if no force is over 0.15 eV/Å. A learned potential proposes how the ions follow a strain or a field, and directions in which it slides are pinned. That can leave one cell's modulus a fifth too high. The moduli are Voigt's averages, an upper bound. Neighbours are counted within 1.32 times the cation's usual distance to its three nearest anions, and their means are over the cations. The mean bond length averages each kind of bond's median. The formation energy is from the elements' crystals and molecules, whose runs had their own cutoff and k-meshes, with no correction. The electrons' responses are plain r²SCAN's. The spectrum is of independent electrons on a finer mesh, with the empty bands raised by HSE06's shift. Tauc's line is fitted where α is 30,000 to 200,000 per cm, and no gap is given where it ends well below the cells' lowest transitions. The index is at 633 nm, from ε∞ in a finite field, with that spectrum's dispersion.", "check_against_measurements": {"summary": "Against measurements on dense films and bulk glasses of oxides and oxynitrides, this method's mean error, and its root-mean-square error in a change, were: density 1% low and 5% (45 cases); Young's modulus 18% low and 21% (29 cases); index 1% high and 3% (34 cases); dielectric constant κ 3% low and 37% (76 cases); Tauc gap 13% low and 23% (31 cases, and 1 with no value). Over amorphous materials of all sorts, they were 1% high and 2% for 50 bond lengths, and 1% high and 13% for 53 coordination numbers. No formation energy or thermal conductivity was compared.", "properties": {"density": {"bar": "met", "least_change_taken_as_resolved": "12%"}, "Young's modulus": {"bar": "missed, with an error in a change of 21% (23% among films), against a bar of 11% and 64% for predicting no change", "least_change_taken_as_resolved": "26%"}, "refractive index": {"bar": "missed, with an error in a change of 4.1% among films, against a bar of 3.5% and 19% for predicting no change", "least_change_taken_as_resolved": "7%"}, "dielectric constant κ": {"bar": "missed, with an error in a change of 37% (45% among films), against a bar of 15% and 90% for predicting no change", "least_change_taken_as_resolved": "57%"}, "Tauc gap": {"bar": "missed, with an error in a change of 23%, against a bar of 9% and 39% for predicting no change", "least_change_taken_as_resolved": "26%"}, "mean bond length": {"bar": "missed, with an error in a change of 2.7% among films, against a bar of 2% and 22% for predicting no change", "least_change_taken_as_resolved": "4%"}, "mean coordination number": {"bar": "missed, with an error in a change of 13% (15% among films), against a bar of 10% and 69% for predicting no change", "least_change_taken_as_resolved": "17%"}}}, "known_limit": "In the comparison with measurements, five of nine films with much La or Zr had a calculated κ of 1.6 to 1.8 times the measured one, though two of LaLuO₃ had a third too little. So a rise in κ that comes from adding either may not be real.", "atoms_in_the_cell": {"Al": 20, "Ba": 6, "O": 64, "Zr": 14}, "density_g_per_cm3": 4.558, "youngs_modulus_gpa": 125.481, "mean_coordination": 5.75, "mean_bond_length_angstrom": 2.166, "formation_energy_ev_per_atom": -3.419, "static_dielectric_constant": 14.406, "refractive_index": 1.905, "tauc_gap_ev": 5.336, "bulk_modulus_gpa": 114.572, "shear_modulus_gpa": 47.622, "electronic_dielectric_constant": 3.536, "hse06_gap_between_levels_at_gamma_ev": 5.208, "failures": [], "structure_from_the_learned_potential": {"cubic_cell_side_angstrom": 11.027, "positions_angstrom": {"Al": [[1.383, 3.691, 1.502], [5.157, 7.518, 6.36], [1.339, 8.563, 9.597], [10.951, 10.439, 7.992], [4.112, 4.796, 2.151], [9.002, 9.992, 5.705], [6.275, 0.675, 5.601], [9.294, 1.695, 4.646], [5.405, 3.322, 6.91], [10.063, 8.514, 3.441], [7.674, 4.051, 9.265], [0.856, 10.639, 5.028], [7.404, 9.291, 10.179], [6.529, 9.948, 7.699], [5.251, 7.44, 3.163], [9.735, 8.554, 0.09], [7.27, 5.426, 6.903], [3.731, 1.4, 1.512], [6.2, 3.232, 0.424], [10.024, 2.422, 7.517]], "Ba": [[4.029, 5.993, 9.122], [7.496, 10.92, 2.274], [0.589, 0.431, 1.003], [10.676, 4.734, 4.937], [1.437, 6.975, 2.097], [0.026, 4.815, 9.556]], "O": [[6.738, 4.862, 5.158], [8.253, 4.513, 3.222], [5.524, 2.325, 5.449], [4.749, 2.085, 0.279], [8.158, 7.735, 10.986], [2.674, 4.862, 1.206], [5.08, 9.016, 7.206], [6.954, 3.813, 7.567], [2.35, 2.327, 2.055], [7.544, 1.461, 4.4], [5.913, 7.49, 4.767], [3.958, 6.25, 3.163], [5.251, 7.253, 0.034], [9.718, 6.821, 3.548], [3.485, 6.873, 6.277], [2.444, 8.141, 10.879], [8.994, 10.085, 10.569], [8.642, 9.198, 4.182], [8.45, 5.62, 8.499], [3.295, 10.746, 1.261], [0.464, 8.97, 4.444], [6.218, 9.772, 0.398], [4.391, 3.824, 3.649], [8.451, 4.586, 0.174], [8.434, 6.63, 6.132], [10.387, 8.868, 1.711], [7.564, 8.62, 8.489], [3.067, 1.273, 6.178], [9.87, 9.281, 7.093], [7.084, 2.532, 1.869], [10.166, 0.218, 5.125], [5.712, 4.605, 1.554], [10.739, 7.69, 9.891], [6.935, 10.921, 9.223], [4.724, 2.76, 8.423], [0.607, 3.039, 7.481], [0.083, 4.634, 2.261], [9.166, 1.502, 0.59], [7.543, 10.644, 6.388], [6.946, 2.335, 10.03], [5.365, 0.395, 7.307], [5.884, 6.336, 7.374], [9.351, 2.772, 5.981], [1.95, 0.406, 3.903], [4.483, 1.204, 3.09], [4.36, 8.747, 2.465], [4.316, 10.102, 9.487], [3.0, 9.409, 5.386], [1.966, 3.761, 4.625], [6.768, 6.953, 2.415], [5.508, 10.494, 4.57], [0.094, 6.859, 7.144], [1.19, 10.492, 6.766], [2.381, 4.153, 9.196], [3.824, 4.094, 6.53], [1.602, 6.426, 4.705], [0.622, 10.153, 9.564], [2.966, 0.967, 8.78], [2.252, 8.485, 8.065], [6.199, 4.712, 10.154], [0.221, 2.996, 0.383], [9.907, 0.782, 8.17], [9.963, 2.155, 3.135], [9.149, 3.013, 8.945]], "Zr": [[6.562, 3.298, 3.714], [3.812, 10.266, 3.685], [6.891, 6.174, 0.451], [3.155, 2.183, 4.421], [2.588, 2.769, 7.878], [9.449, 3.389, 1.597], [3.39, 10.415, 7.399], [5.101, 1.092, 9.409], [7.836, 6.393, 4.098], [3.269, 5.296, 4.964], [9.275, 7.388, 7.877], [8.598, 1.1, 9.817], [1.599, 7.888, 6.134], [4.281, 9.138, 0.24]]}}, "structure_relaxed_by_dft": {"cubic_cell_side_angstrom": 11.011, "positions_angstrom": {"Al": [[1.381, 3.688, 1.492], [5.143, 7.504, 6.359], [1.343, 8.544, 9.584], [10.937, 10.418, 7.991], [4.106, 4.791, 2.139], [9.0, 9.987, 5.704], [6.269, 0.68, 5.591], [9.287, 1.702, 4.643], [5.395, 3.32, 6.897], [10.043, 8.512, 3.439], [7.66, 4.037, 9.26], [0.871, 10.629, 5.029], [7.392, 9.269, 10.155], [6.521, 9.939, 7.684], [5.244, 7.433, 3.153], [9.73, 8.546, 0.081], [7.264, 5.412, 6.898], [3.723, 1.401, 1.509], [6.182, 3.223, 0.423], [10.009, 2.419, 7.508]], "Ba": [[4.017, 5.978, 9.122], [7.48, 10.898, 2.27], [0.574, 0.43, 1.042], [10.667, 4.736, 4.925], [1.428, 6.971, 2.09], [0.022, 4.804, 9.566]], "O": [[6.727, 4.837, 5.159], [8.238, 4.498, 3.208], [5.505, 2.322, 5.436], [4.737, 2.087, 0.275], [8.156, 7.721, 10.963], [2.67, 4.856, 1.19], [5.074, 9.01, 7.184], [6.945, 3.798, 7.56], [2.356, 2.34, 2.067], [7.538, 1.468, 4.393], [5.893, 7.46, 4.763], [3.951, 6.247, 3.142], [5.251, 7.245, 0.03], [9.7, 6.818, 3.546], [3.473, 6.864, 6.28], [2.45, 8.111, 10.862], [8.983, 10.065, 10.537], [8.629, 9.208, 4.178], [8.426, 5.611, 8.494], [3.285, 10.736, 1.257], [0.456, 8.964, 4.446], [6.212, 9.756, 0.391], [4.381, 3.826, 3.64], [8.437, 4.58, 0.163], [8.416, 6.62, 6.124], [10.371, 8.86, 1.708], [7.544, 8.601, 8.464], [3.052, 1.273, 6.17], [9.862, 9.26, 7.086], [7.08, 2.52, 1.858], [10.162, 0.23, 5.13], [5.716, 4.593, 1.571], [10.728, 7.669, 9.869], [6.928, 10.902, 9.206], [4.711, 2.761, 8.406], [0.603, 3.041, 7.468], [0.073, 4.646, 2.224], [9.152, 1.483, 0.599], [7.541, 10.639, 6.382], [6.942, 2.33, 10.02], [5.365, 0.408, 7.291], [5.868, 6.312, 7.363], [9.329, 2.781, 5.977], [1.952, 0.409, 3.889], [4.491, 1.214, 3.08], [4.352, 8.737, 2.455], [4.311, 10.082, 9.465], [2.987, 9.404, 5.372], [1.964, 3.766, 4.607], [6.762, 6.95, 2.41], [5.519, 10.473, 4.553], [0.094, 6.826, 7.127], [1.191, 10.486, 6.77], [2.371, 4.134, 9.206], [3.812, 4.09, 6.516], [1.605, 6.426, 4.685], [0.617, 10.13, 9.566], [2.967, 0.965, 8.774], [2.248, 8.475, 8.053], [6.175, 4.695, 10.151], [0.219, 2.969, 0.386], [9.893, 0.778, 8.154], [9.98, 2.163, 3.141], [9.142, 3.009, 8.938]], "Zr": [[6.535, 3.29, 3.699], [3.816, 10.254, 3.68], [6.889, 6.158, 0.452], [3.142, 2.179, 4.411], [2.581, 2.767, 7.867], [9.428, 3.381, 1.597], [3.379, 10.399, 7.396], [5.093, 1.091, 9.389], [7.821, 6.368, 4.092], [3.272, 5.298, 4.95], [9.265, 7.368, 7.869], [8.593, 1.092, 9.806], [1.591, 7.872, 6.122], [4.272, 9.126, 0.239]]}}, "run_times": ["melt and quench on the learned potential PET-MAD-S 1.6 (with VASP's single points, to correct its pressure), 6 runs (104 atoms): 6,715 to 6,914 s each on 4 vCPUs (AMD EPYC).", "r²SCAN+rVV10 relaxation in VASP, 6 runs (104 atoms): 460 to 1,580 s each on 16 vCPUs (AMD EPYC).", "r²SCAN response to a field in VASP, 4 runs (104 atoms): 1,647 to 6,698 s each on 16 vCPUs (AMD EPYC).", "r²SCAN+rVV10 force constants in VASP, 4 runs (104 atoms): 618 to 877 s each on 16 vCPUs (AMD EPYC).", "r²SCAN+rVV10 elastic constants in VASP, 6 runs (104 atoms): 766 to 1,425 s each on 16 vCPUs (AMD EPYC, Intel Xeon).", "HSE06 levels in VASP, 4 runs (104 atoms): 321 to 384 s each on 16 vCPUs (AMD EPYC).", "r²SCAN optical spectrum in VASP, 4 runs (104 atoms): 806 to 1,556 s each on 16 vCPUs (AMD EPYC, Intel Xeon)."]}